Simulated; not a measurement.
{"formula": "AuP", "space_group": "Imma", "property": "phonon spectrum", "method": {"name": "harmonic phonons by finite displacements in r²SCAN", "program": "The DFT code for the forces and phonopy 4.13 for the interpolation, with our own scripts for the force constants and sums", "known_error": "In our tests of r²SCAN on insulators without moments, the highest optical frequency at Γ, without any longitudinal shift, was typically 1.3% from the measured one (91 crystals) and the entropy at 298 K 1.2% (62), with nine in ten within about 6 and 4%, but one soft polar mode was 30% too low."}, "notes": ["The force constants are from frozen waves at 12 distinct wavevectors, on a superlattice that is at least 13 Å across.", "The LO–TO splitting is from Born charges and ε∞ found by perturbation theory with r²SCAN.", "The sums over the modes are given whether or not the crystal survives to each temperature, and leave out anharmonicity and thermal expansion.", "An instability between the calculated wavevectors could be missed, as could a weak one to a uniform strain.", "The Debye temperature is that of a Debye spectrum with the same mean frequency, and can lie far from the usual one, which rests on the sound waves.", "The dispersion's lines are in the reciprocal axes of the conventional cell, and run from Γ up to the wave that doubles the primitive cell. A point with * is interpolated, which is least sure for the lowest branches, and can make a real mode imaginary. At ζ = 0 the longitudinal modes have their shift for that direction.", "Wavevectors q are in the reciprocal axes of the conventional cell. After ≡ comes the shortest equivalent one.", "The values leave out spin–orbit coupling."], "values": {"has_imaginary_modes": false, "highest_frequency_cm-1": 522, "optical_frequencies_at_gamma_cm-1": [45, 53, 106, 160, 264, 374, 458, 465, 518], "frequencies_at_zone_boundary_cm-1": {"q = (0, 1/2, 1/2)": [13, 25, 55, 65, 74, 130, 134, 238, 395, 446, 472, 520], "q = (1/2, 0, 1/2)": [29, 45, 49, 66, 94, 127, 238, 278, 396, 434, 456, 468], "q = (0, 0, 1) ≡ (0, 1, 0)": [30, 61, 65, 69, 91, 110, 145, 200, 417, 421, 478, 522], "q = (1/2, 1/2, 0)": [46, 46, 60, 60, 108, 108, 259, 259, 411, 411, 463, 463]}, "dispersion_cm-1": {"(ζ, 0, 0)": {"ζ = 0": [0, 0, 0, 45, 53, 106, 161, 264, 374, 458, 465, 518], "ζ = 1/4*": [30, 33, 46, 52, 60, 108, 252, 256, 376, 443, 463, 467], "ζ = 1/2": [33, 52, 58, 61, 86, 123, 256, 265, 392, 436, 460, 464], "ζ = 3/4*": [30, 49, 61, 65, 103, 136, 215, 219, 409, 427, 465, 477], "ζ = 1": [30, 61, 65, 69, 91, 110, 145, 200, 417, 421, 478, 522]}, "(0, ζ, 0)": {"ζ = 0": [0, 0, 0, 46, 53, 106, 160, 264, 374, 458, 465, 518], "ζ = 1/4*": [16, 27, 43, 54, 65, 98, 154, 257, 380, 452, 467, 518], "ζ = 1/2": [33, 51, 54, 57, 82, 110, 136, 238, 395, 438, 471, 519], "ζ = 3/4*": [43, 52, 60, 62, 93, 111, 137, 215, 413, 423, 476, 521], "ζ = 1": [30, 61, 65, 69, 91, 110, 145, 200, 417, 421, 478, 522]}, "(0, 0, ζ)": {"ζ = 0": [0, 0, 0, 45, 53, 106, 160, 265, 374, 458, 465, 518], "ζ = 1/4*": [14, 26, 27, 56, 57, 109, 154, 259, 377, 457, 467, 518], "ζ = 1/2": [29, 30, 48, 61, 84, 118, 134, 242, 386, 451, 472, 519], "ζ = 3/4*": [30, 48, 61, 66, 103, 108, 133, 216, 400, 438, 476, 520], "ζ = 1": [30, 61, 65, 69, 91, 110, 145, 200, 417, 421, 478, 522]}}, "density_of_states": {"bin_width_cm-1": 40, "percent_of_modes": [8, 27, 11, 5, 1, 5, 8, 0, 0, 5, 9, 16, 3, 0]}, "mean_frequency_cm-1": 219, "mean_frequency_by_element_cm-1": {"Au": 77, "P": 361}, "debye_temperature_of_the_mean_frequency_K": 421, "widest_gap_cm-1": 93, "branch_groups": [{"branches": 8, "range_cm-1": [0, 281], "kinetic_energy_percent": {"Au": 74, "P": 26}}, {"branches": 4, "range_cm-1": [374, 522], "kinetic_energy_percent": {"P": 97}}], "zero_point_energy_meV_per_atom": 40.8, "vibrational_free_energy_meV_per_atom": {"50 K": 39, "100 K": 33, "200 K": 10, "298 K": -22, "600 K": -161, "1000 K": -403}, "vibrational_entropy_J_per_K_mol_atoms": {"50 K": 7.7, "100 K": 15.8, "200 K": 27.3, "298 K": 35.5, "600 K": 51.7, "1000 K": 64.2}, "isochoric_heat_capacity_J_per_K_mol_atoms": {"50 K": 9.5, "100 K": 13.9, "200 K": 19.3, "298 K": 21.8, "600 K": 24.1, "1000 K": 24.6}, "isochoric_specific_heat_at_298_K_J_per_g_K": 0.192, "mean_on_site_force_constant_N_per_m": {"Au": 112, "P": 266}, "rms_displacement_along_one_axis_at_298_K_Å": {"Au": 0.125, "P": 0.101}, "rms_displacement_along_one_axis_at_0_K_Å": {"Au": 0.039, "P": 0.046}, "rms_displacement_by_axis_at_298_K_Å": {"Au": {"a": 0.131, "b": 0.099, "c": 0.143}, "P": {"a": 0.094, "b": 0.084, "c": 0.121}}}, "structure": {"cell": {"a": 3.28, "b": 8.631, "c": 6.446}, "sites": [["Au", "4a", 0, 0, 0], ["P", "4e", 0, 0.25, 0.136]], "relaxed_in": "r²SCAN", "starting_structure": "a calculated one from the Alexandria database"}, "ground_state": {"method": "r²SCAN", "program": "dft", "energy_above_hull_meV_per_atom": 0, "magnetic_order": "none"}, "notes_on_the_results": {"notes": ["The optical frequencies at Γ are without the shift of the longitudinal modes, which takes none above the highest.", "The zone's boundary is listed only where a wave doubles the cell. The softest mode there has 85% of its kinetic energy on Au and 15% on P, and moves the atoms mostly along c. Au moves furthest.", "The remaining notes are on the crystal's structure and ground state.", "At its size, the gap in r²SCAN is typically 20 to 40% too narrow, by our tests, and can be under half the real one."]}, "run_times": {"this_property": ["r²SCAN single point, 7 runs (4 atoms, 768 k-points): 13 to 26 s each on 4 vCPUs (AMD EPYC), summing to 2.6 min.", "r²SCAN single point, 37 runs: from 12 s (8 atoms, 384 k-points) to 44 s (16 atoms, 192 k-points) on 16 vCPUs (AMD EPYC), summing to 14 min.", "r²SCAN DFPT permittivity and Born charges with their ground state (4 atoms, 288 k-points, further k-points of its own for the field's response): 29 s on 16 vCPUs (AMD EPYC).", "phonopy, phonon spectrum and thermal properties from given force constants (4 atoms): 2 s on 4 vCPUs (AMD EPYC).", "phonopy, phonon density of states from given force constants (4 atoms): 2 s on 4 vCPUs (AMD EPYC).", "phonopy, phonon dispersion from given force constants (4 atoms): 2 s on 4 vCPUs (AMD EPYC).", "Together these used 4.2 vCPU-hours."]}}